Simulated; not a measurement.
{"formula": "TiTaZn", "space_group": "Cmme", "property": "relaxed structure and formation energy", "method": {"name": "r²SCAN", "program": "dft", "known_error": "On alloys and other crystals with few anions or none in our tests, it missed measured formation enthalpies by 0.05 eV per atom and volumes by 1.5% on average. Its competing phases and elements may have used any of our builds. Put on one zero, their energies agreed within 0.13 meV per atom in nine of ten, but about one magnetic run in fifty ended in another state."}, "notes": ["A learned potential took the relaxation's first steps, and DFT finished it. No distortion of lower symmetry was looked for, except any that an order of spins or orbitals brings, so the crystal may be unstable against one.", "The values with spin–orbit coupling rest on a further run, with no atom moved and the spins started along c. All the others leave it out.", "The hull is built from a list of measured and predicted phases of these elements, in the same method. Most of those were relaxed by a learned potential and then loosely by DFT, which in a few left the potential's cell as it was.", "In our tests the cohesive energies of 22 transition metals missed by 0.4 eV per atom on average, and a compound carries its elements' errors in proportion.", "The states at the Fermi level are averaged over about 0.1 eV.", "The formation energy is relative to ω-Ti (lower in r²SCAN than its usual form), bcc Ta and hcp Zn.", "Our list of phases has no other structure of this formula, so none was compared.", "r²SCAN can give a metal moments that are too large, or that the real one lacks, and can choose the wrong order."], "caution": "Some of these results are doubtful; see the notes after them.", "values": {"formation_energy_eV_per_atom": -0.057, "energy_above_hull_meV_per_atom": 121, "cohesive_energy_eV_per_atom": 4.76, "band_gap_eV": 0.0, "states_at_fermi_level_per_eV_per_atom": 0.85, "unenhanced_sommerfeld_coefficient_mJ_per_K2_per_mol_of_atoms": 1.99, "density_g_per_cm3": 9.88, "volume_Å3_per_atom": 16.48, "magnetic_order": "antiferromagnetic", "kind_of_order_is_decided_in_this_method": false, "net_moment_μB_per_formula_unit": 0.0, "formation_energy_with_spin_orbit_eV_per_atom": -0.058, "band_gap_with_spin_orbit_eV": 0.0, "states_at_fermi_level_with_spin_orbit_per_eV_per_atom": 0.87, "dimensions_of_bonding": 3, "is_polar": false, "nearest_neighbours_Å": {"Zn–Zn": 2.62, "Ti–Zn": 2.75, "Ta–Ta": 2.77}, "neighbours": {"Ti": "4 Zn (2 at 2.75 and 2 at 2.96 Å), 4 Ti at 2.77 Å and 4 Ta (2 at 2.91 and 2 at 3.10 Å) [cuboctahedron]", "Ta": "10 Ta (8 at 2.77 to 3.21 and 2 at 3.61 Å) and 4 Ti (2 at 2.91 and 2 at 3.10 Å)", "Zn": "8 Zn (2 at 2.62, 4 at 2.77 and 2 at 2.84 Å) and 4 Ti (2 at 2.75 and 2 at 2.96 Å) [cuboctahedron]"}, "lowest_mixture_of_other_formulas": [{"formula": "TiZn", "space_group": "P4/mmm", "share_of_atoms": 0.667, "formation_energy_eV_per_atom": -0.263, "structure_is_by_analogy": true}, {"formula": "Ta", "space_group": "P-42_1m", "share_of_atoms": 0.333, "formation_energy_eV_per_atom": -0.01, "lies_below_the_elements_reference": true, "structure_is_from": "the Materials Project"}], "energy_above_that_mixture_meV_per_atom": 121}, "structure": {"cell": {"a": 3.605, "b": 4.204, "c": 13.047}, "sites": [["Ti", "4g", 0, 0.25, 0.2323], ["Ta", "4g", 0, 0.25, 0.5928], ["Zn", "4g", 0, 0.25, 0.9271]], "relaxed_in": "r²SCAN", "before_relaxation": {"source": "a calculated one from the Alexandria database", "space_group": "Aem2", "cell": {"a": 12.674, "b": 3.689, "c": 4.32}, "sites": [["Ti", "4c", 0.2363, 0.25, 0], ["Ta", "4c", 0.405, 0.25, 0.4439], ["Zn", "4c", 0.0746, 0.25, 0.5017]]}}, "notes_on_the_results": {"notes": ["The crystal's relaxation began in space group Aem2 with 6 atoms in the primitive cell, and ended within 0.03 Å of the higher symmetry of space group Cmme.", "The magnetic order is undecided, since the lowest states are too close to rank with confidence."]}, "run_times": {"relaxation_and_ground_state": ["The learned potential PET-MAD, first guess at the structure, which DFT may not use (6 atoms): 11 s on 4 vCPUs (AMD EPYC).", "r²SCAN single point, 9 runs: from 9 s (6 atoms, 392 k-points, light settings) to 42 s (12 atoms, 196 k-points, spin-polarised, light settings) on 4 vCPUs, summing to 3.0 min.", "r²SCAN single point, 5 runs (spin-polarised): from 25 s (6 atoms, 972 k-points) to 1.7 min (24 atoms, 120 k-points, light settings) on 16 vCPUs (Intel Xeon), summing to 4.2 min.", "r²SCAN relaxation, 9 runs (spin-polarised): from 23 s (6 atoms, 392 k-points, 7 steps) to 2.1 min (12 atoms, 216 k-points, 11 steps) on 16 vCPUs (Intel Xeon), summing to 10 min.", "r²SCAN relaxation, 2 runs (6 atoms, 392 k-points): 25 s (4 steps) and 56 s (12 steps) on 4 vCPUs (Intel Xeon).", "r²SCAN single point, 4 runs (12 atoms, 196 k-points, spin-polarised, light settings): 2.6 to 4.9 min each on 4 vCPUs (Intel Xeon), summing to 15 min.", "r²SCAN single point with band energies (6 atoms, 972 k-points, bands at 399 k-points, spin-polarised): 18 s on 16 vCPUs (AMD EPYC).", "r²SCAN single point with density of states (6 atoms, 256 k-points, 2,048-point k-mesh for the density of states, spin-polarised): 13 s on 16 vCPUs (AMD EPYC).", "r²SCAN+SOC single point with density of states (6 atoms, 256 k-points, 2,048-point k-mesh for the density of states): 68 s on 16 vCPUs (Intel Xeon).", "Together these used 5.6 vCPU-hours."]}}